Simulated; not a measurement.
{"fragment": "Al(C2H5)Cl", "formula": "AlC2H5Cl", "face": "NiAl(100)", "about": "Part of a network of reactions for the thermal atomic layer deposition of NiAl on itself. The slab was cut from the crystal at rev-vdW-DF2's lattice (a = 2.881 Å), and is 8.6 Å thick, with its lowest 57% of atoms held and Al outermost. In rev-vdW-DF2 its surface energy is 26% above that of the lowest face that was tried, (110), at chemical potentials midway between those of the film's equilibria with its two neighbouring solids. In rev-vdW-DF2's tests of this slab with Cl, CO and an adatom, a finer k-mesh than the energies' moved an energy of adsorption by up to 0.02 eV (1.4%), a wider cell (where the site was the same) by 0.007 eV (0.4%), and more held layers by 0.03 eV (1.9%), where the percentages are of those energies' mean size.", "method": "Plane-wave PAW DFT. rev-vdW-DF2 made the structures and vibrations, from starts that learned potentials proposed, and r²SCAN+rVV10, optB88-vdW and RPBE are single points on those structures. optB88-vdW is close kin to rev-vdW-DF2, so their agreement shows little, and RPBE has no dispersion, so it binds large fragments too weakly. A star marks what is adsorbed. Each fragment is alone in its cell on a clean face, where a film that grows is crowded and rough. Energies are electronic, with no zero-point energy unless they say so. The slab is Al48Ni36, with its lowest 48 atoms held, in a cell of 1.00 nm² by 27.5 Å, with a dipole correction. Its k-mesh is 2×2 shifted for structures and 3×3 shifted for energies, which are extrapolated from a Gaussian smearing of 0.2 eV. Each energy had a search for lower electronic states. rev-vdW-DF2's also tested for a magnet, and the other methods have spin only where it found one. Free molecules and solids were relaxed in rev-vdW-DF2 too, in cells and meshes of their own, and each method has one cutoff for them and the slab. Atoms count as bonded within 1.22 times the sum of their covalent radii plus 0.1 Å, and hollows of different stacking aren't told apart. Wavenumbers are with the slab held still, so by the reduced mass the stretch of a bond to one of its atoms is too low, by up to about half where that atom is much the lighter.", "search": "The learned potential PET-MAD relaxed 112 starts, which were made by docking it at random sites. It then tried 64 changes to the lowest. Another learned potential relaxed 144 more starts. DFT relaxed 5 of the proposed structures.", "known_errors": ["Against 9 binding energies of H, O and small molecules on Ru, Rh and Ir, derived from measurements, the mean absolute error was 0.33 eV (29% of the mean size) in rev-vdW-DF2, 0.49 (43%) in r²SCAN+rVV10, 0.33 (29%) in optB88-vdW and 0.29 (25%) in RPBE. In rev-vdW-DF2, all of them were too strong. RPBE's error is mostly that of NH₃ and two alkanes, which it binds too weakly or not at all. In rev-vdW-DF2, 7 differences between them of over 0.2 eV (0.61 on average) were 25% off, and 100% had the right sign. So rev-vdW-DF2 missed our pass mark (0.2 eV and 25%, with differences under 50% off and 85% right in sign). Trends between faces are barely tested. No measured case had a halogen, a precursor or a large ligand, or was on Mo or a compound.", "In all 26 whole reactions that were checked against tabulated enthalpies (of metal halides, carbonyls and RuO₄), all four methods put the way from the gaseous precursor to the film too far uphill, by a mean 1.6 to 1.9 eV a molecule (47% to 57% of the mean size). Their spread doesn't show this error, and how it's shared among the steps is unknown.", "A random 75 early fragments were searched again, about three times as hard and from another seed. In rev-vdW-DF2 that found a state over 0.1 eV lower (3% of a mean formation energy) in 6 of them, by at most 0.8 eV. The larger ones among them had had about 50 to 65 starts on PET-MAD, where later ones have 112."], "first_starts_that_became_something_else_on_PET-MAD": {"AlCl* + C2H5*": 2, "Al(C2H5)* + Cl*": 1}, "formation_energy_eV": {"reaction": "Al(solid) + 2 CH4(g) + HCl(g) → Al(C2H5)Cl* + 2 H2(g)", "rev-vdW-DF2": -1.31, "r²SCAN+rVV10": -1.24, "optB88-vdW": -1.54, "RPBE": -0.54, "range": "1.00 eV, 86% of their mean size (0.30 eV without RPBE)", "signs": "agree"}, "in_rev-vdW-DF2": {"bonded": "Al to 2 Al; Cl to 1 Al", "bonds_to_the_slab_Å": {"Al1–Al(s)": [2.6, 2.67], "Cl9–Al(s)": [2.32]}, "own_bonds_Å": {"Al1–C2": 1.98, "C2–H3": 1.1, "C2–H4": 1.1, "C2–C5": 1.54, "C5–H6": 1.1, "C5–H7": 1.1, "C5–H8": 1.1, "Al1–Cl9": 2.42}, "bader_charge_e": "not given, as its basins were doubtful", "work_function_eV": {"clean": 4.22, "with_it": 4.3}, "largest_move_of_a_slab_atom_Å": 0.12, "poses_and_their_eV_above_it_on_the_structures_mesh": [["Al to 2 Al; Cl to 1 Al", 0.0], ["Al to 2 Al; Cl to 1 Al", 0.02]], "structure_Å": "Al1 0.00 0.00 2.19; C2 -0.04 -0.59 4.07; H3 -0.80 0.00 4.61; H4 0.93 -0.34 4.54; C5 -0.34 -2.09 4.21; H6 -0.36 -2.42 5.26; H7 -1.31 -2.36 3.77; H8 0.43 -2.70 3.70; Cl9 0.35 2.39 2.33; Al(s) -1.49 0.16 0.07; Al(s) 0.97 -1.33 0.08; Al(s) 0.14 2.56 0.03"}, "run_times": ["a search for a fragment's poses with the learned potential PET-MAD (93 atoms): 625 s on 16 vCPUs (AMD EPYC).", "relaxations with a learned potential, and not DFT (93 atoms): 36 s on one shared H100.", "rev-vdW-DF2 relaxation of a slab, 6 runs (84 to 93 atoms): 53 to 624 s each on 16 vCPUs (AMD EPYC, Intel Xeon).", "rev-vdW-DF2 single point on a slab, with a search for lower electronic states, 3 runs (84 to 93 atoms): 37 to 388 s each on 16 vCPUs (AMD EPYC, Intel Xeon).", "r²SCAN+rVV10 single point on a slab, with a search for lower electronic states, 2 runs (84 to 93 atoms): 124 to 130 s each on 16 vCPUs (AMD EPYC).", "optB88-vdW single point on a slab, with a search for lower electronic states, 2 runs (84 to 93 atoms): 64 to 73 s each on 16 vCPUs (Intel Xeon).", "RPBE single point on a slab, with a search for lower electronic states, 2 runs (84 to 93 atoms): 43 to 44 s each on 16 vCPUs (AMD EPYC, Intel Xeon).", "rev-vdW-DF2 force constants of an adsorbate by finite differences in the DFT code, 2 runs (93 atoms): 256 to 693 s each on 16 vCPUs (AMD EPYC, Intel Xeon)."]}